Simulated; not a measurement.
{"formula": "Mg4CdS5", "space_group": "I-4m2", "property": "surface energy and band edges", "of": {"face": "(1 1 10)", "termination": "Mg4CdS5, with Mg4CdS5 at 2.02 Å beneath it as cut"}, "method": {"name": "r²SCAN on a slab, with HSE06 for the band edges that are marked so", "program": "dft", "known_error": "In our tests on ten faces, ionisation energies were on average 0.4 eV off in HSE06 and 0.8 in r²SCAN, and up to 1.1 and 1.7 too low (MgO), and seven faces' affinities 0.3 and 0.4 eV off on average, and up to 0.9 and 1.2; the surface energy is untested."}, "notes": ["The band edges are the crystal's own, and leave out the face's states in the gap.", "The cut breaks 7.0 Mg–S (2.45 to 2.46 Å) and 1.7 Cd–S (2.54 Å) bonds per nm², for the two new faces together.", "The slab is bare and stoichiometric. A learned potential (PET-OMat) chose its cut and starting positions, from which r²SCAN relaxed it, with its middle held. A reconstruction may have been missed.", "The remaining notes are on the crystal's structure and ground state.", "The gap in r²SCAN is typically 20 to 30% too narrow, by our tests."], "structure": {"cell": {"a": 4.037, "c": 28.479}, "sites": [["Mg", "4e", 0, 0, 0.2009], ["Mg", "4e", 0, 0, 0.3974], ["Cd", "2a", 0, 0, 0], ["S", "2c", 0, 0.5, 0.25], ["S", "4f", 0, 0.5, 0.054], ["S", "4f", 0, 0.5, 0.6518]], "relaxed_in": "r²SCAN", "starting_structure": "a calculated one, made by putting other elements into a structure from the Materials Project or the Crystallography Open Database and relaxing it with the learned potential PET-OMat", "slab": {"atoms": 90, "thickness_A": 18.1, "surface_cell": {"a": 5.71, "b": 20.16, "gamma": 90.0}}}, "values": {"surface_energy_J_per_m2": 0.63, "ionisation_energy_eV": 6.59, "electron_affinity_eV": 3.34, "ionisation_energy_hse06_eV": 6.99, "electron_affinity_hse06_eV": 3.25, "gap_at_face_eV": 3.14, "filled_surface_states_above_valence_top_eV": 0.11, "tensile_surface_stress_averaged_over_directions_N_per_m": 0.0, "outer_atoms_move_out_from_slab_middle_A": {"S": 0.09, "Mg": -0.37, "Cd": -0.39}}, "ground_state": {"method": "r²SCAN", "program": "dft", "energy_above_hull_meV_per_atom": 27, "magnetic_order": "none"}, "notes_on_the_results": {"notes": ["The remaining notes are on the crystal's structure and ground state.", "Another structure of this formula, one from Alexandria in space group P3m1, lies 6 meV per atom below the crystal."]}, "run_times": {"this_property": ["The learned potential PET-OMat, first guess at the structure, which DFT may not use (10 atoms): 15 s on 4 vCPUs (Intel Xeon).", "The learned potential PET-OMat, screening and relaxations of candidate slabs, 4 runs (at most 128 atoms): from 41 s (1 face) to 11 min (14 faces) on 16 vCPUs, summing to 14 min.", "r²SCAN relaxation in a fixed cell, 6 runs (cell with vacuum): from 9 s (20 atoms, 9 k-points, 3 steps) to 78 s (90 atoms, 4 k-points, 5 steps) on 16 vCPUs (AMD EPYC), summing to 3.9 min.", "r²SCAN single point, 11 runs: from 19 s (60 atoms, 3 k-points, cell with vacuum) to 2.6 min (50 atoms, 56 k-points, cell with vacuum) on 16 vCPUs (AMD EPYC), summing to 10 min.", "r²SCAN single point, 7 runs: from 10 s (10 atoms, 48 k-points) to 58 s (60 atoms, 3 k-points, cell with vacuum) on 4 vCPUs (AMD EPYC), summing to 2.5 min.", "r²SCAN single point with band energies, 3 runs (cell with vacuum): from 46 s (40 atoms, 16 k-points, bands at 28 k-points) to 3.0 min (90 atoms, 5 k-points, bands at 15 k-points) on 16 vCPUs (AMD EPYC), summing to 6.7 min.", "r²SCAN single point with band energies (10 atoms, 25 k-points, bands at 1 k-point): 7 s on 4 vCPUs (AMD EPYC).", "HSE06 single point (10 atoms, 25 k-points): 11 s on 16 vCPUs (AMD EPYC).", "HSE06 single point (60 atoms, 3 k-points, cell with vacuum): 14 min on 32 vCPUs (AMD EPYC).", "HSE06 single point, 2 runs (cell with vacuum): 2.8 min (20 atoms, 9 k-points) and 18 min (60 atoms, 3 k-points) on 16 vCPUs (AMD EPYC).", "Together these used 22 vCPU-hours.", "These runs were for 5 cuts of its faces together."]}}